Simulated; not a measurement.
{"formula": "BaSr2Ga2Ge2", "space_group": "Immm", "property": "optical response and colour of a metal", "method": {"name": "r²SCAN", "program": "dft", "known_error": "In our tests on 21 metals, its reflectance near 633 nm missed the measured one by 4 percentage points in the median, but by 19 to 28 in copper, TiN and AuAl₂, and in an earlier test by 38 in VN."}, "notes": ["The spectrum is that of independent particles, without local fields or spin–orbit coupling. The free electrons' damping isn't calculated, but taken as 0.1 eV. The transitions between bands are smeared by 0.1 eV, and their lifetimes, which would smooth peaks and dips, are left out.", "A reflectance is a flat surface's at normal incidence, and the colour is that of its mirror reflection in daylight. They and ε are means over polarisations. The film is free-standing and has that mean ε, and the sunlight is AM1.5G. The sphere is far smaller than the wavelength, and a value for a range is a mean over photon energy.", "The lowest plasmon is taken as the first energy at which ε₁ rises through zero with an ε₂ under 2, or under 5 if that zero is sharp. The strongest peak of energy loss can lie far higher."], "structure": {"cell": {"a": 4.263, "b": 4.955, "c": 19.05}, "sites": [["Ba", "2a", 0, 0, 0], ["Sr", "4j", 0.5, 0, 0.1833], ["Ga", "4i", 0, 0, 0.4344], ["Ge", "4j", 0.5, 0, 0.3589]], "relaxed_in": "r²SCAN", "starting_structure": "a calculated one, made by putting other elements into a structure from the Materials Project or the Crystallography Open Database and relaxing it with the learned potential PET-OMat"}, "values": {"unscreened_plasma_energy_of_free_electrons_eV": 2.34, "least_unscreened_plasma_energy_over_polarisations_eV": 0.88, "polarisation_of_plasmon_and_onset": "along a", "lowest_plasmon_eV": 0.67, "interband_onset_eV": 0.75, "width_of_clear_window_above_plasmon_eV": 0.08, "reflectance_percent": {"450 nm": 44, "550 nm": 43, "633 nm": 40, "650 nm": 41}, "permittivity_at_633_nm": {"ε1": 10, "ε2": 13}, "interband_ε2": {"0.5 eV": 6.5, "0.75 eV": 5.3, "1 eV": 8.2, "1.25 eV": 10, "1.5 eV": 13, "2 eV": 13, "3 eV": 12, "5 eV": 7.7}, "colour_CIELAB": {"L*": 72, "a*": -3, "b*": -2, "C*": 3}, "sunlight_absorbed_by_an_opaque_piece_percent": 59, "daylight_through_a_10_nm_film_percent": 27, "width_of_hyperbolic_range_eV": 0.31, "absorption_of_a_small_sphere_in_water_um2_per_um3": {"400 to 700 nm": 12, "700 to 1350 nm": 4.2}, "mean_interband_ε2_from_800_to_2500_nm": 8.5}, "ground_state": {"method": "r²SCAN", "program": "dft", "energy_above_hull_meV_per_atom": 3, "magnetic_order": "none"}, "notes_on_the_results": {"notes": ["The free electrons' plasma energy is 2.34 eV (3.1 along a, 2.5 along b and 0.9 along c). The plasmon is given for light polarised along a, where the crystal conducts best. With the transitions between bands, the lowest plasmon lies at 0.67 eV, where that polarisation's ε₁ rises through zero and ε₂, with the free electrons' part, is 3.8. With such a loss a zero counts only if its width is under a fifth of its energy, and this one's width is 0.11 eV, which depends on the assumed damping. By axis, the lowest plasmons are: 0.67 eV along a, none under 8 eV (a zero at 0.90 eV is too damped) along b and none under 8 eV (a zero at 0.15 eV is too damped) along c.", "Up to 8 eV, the mean ε₂ of the transitions between bands has a local peak of 18 at 2.4 eV. For light polarised along a, the ε₂ of the transitions between bands first reaches 1 at 0.75 eV. It stays under 1 from the plasmon up to 0.75 eV, which is a clear window of 0.08 eV, less than the transitions are smeared by.", "At 633 nm, by axis, ε is 12 + 17i along a, 7.9 + 7.0i along b and 12 + 16i along c. Depending on the polarisation, it reflects 46% along a, 31% along b and 44% along c, a contrast of 15 points.", "Between 0.5 and 5 eV, a small sphere of it in water absorbs with its most prominent peak at 0.64 eV, where its cross-section for each volume is 7.0 μm² per μm³ and ε is −2.4 + 4.3i for the polarisation that absorbs most. By 5 eV that cross-section has risen further, to 68. The sphere's plasmon needs ε₁ near −3.5 and a small ε₂.", "From 0.3 eV, the lowest energy that is looked at, to 0.61 eV the crystal is hyperbolic: ε₁ is negative for one polarisation and positive for another, and in both larger in size than ε₂. The loss matters least at 0.39 eV, where ε is −40 + 15i along a, −18 + 26i along b and 21 + 3.7i along c. Its upper end is set by the negative ε₁, and just beyond it ε is −10 + 11i along b."]}, "run_times": {"this_property": ["r²SCAN single point with independent-particle optics (7 atoms, 320 k-points, 160-point k-mesh for the optics, 113 bands, k·p interpolation between the k-points): 87 s on 4 vCPUs (AMD EPYC)."]}}